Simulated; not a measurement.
{"formula": "La4SnPS2", "space_group": "P2/m", "property": "Mössbauer parameters", "of": {"nucleus": "119Sn"}, "method": {"name": "r²SCAN+rVV10", "program": "dft", "known_error": "In our tests its isomer shifts missed 27 measured ones by 0.12 mm/s on average, and its splittings were typically a quarter off, and too large for tin(II)."}, "notes": ["The parameters are for atoms at rest. Velocities are for the γ ray of 23.87 keV. The splitting has the sign of eQVzz, for the excited level's tabulated quadrupole moment Q of −132 mb (Stone, IAEA, INDC(NDS)-0833, 2021).", "The isomer shift is against CaSnO₃ or SnO₂, from the density at the nucleus by a straight line that is fitted to the measured shifts of 27 sites. How well it ranks similar crystals hasn't been tested.", "Spin–orbit coupling is left out, which can move the gradients at and beside Sn. In our tests it moved some heavy elements' by next to nothing, and Bi's in Bi₂Se₃ by over half."], "values": {"sites": {"Sn": {"isomer_shift_mm_per_s": 2.05, "quadrupole_splitting_mm_per_s": -0.13, "Vzz_1e21_V_per_m2": 1.48, "asymmetry": 0.76, "Vzz_axis": "along b"}}}, "structure": {"cell": {"a": 7.434, "b": 4.329, "c": 7.517, "beta": 109.74}, "sites": [["La", "2m", 0.2502, 0, 0.7411], ["La", "2n", 0.2593, 0.5, 0.2625], ["Sn", "1a", 0, 0, 0], ["P", "1f", 0, 0.5, 0.5], ["S", "1e", 0.5, 0.5, 0], ["S", "1g", 0.5, 0, 0.5]], "relaxed_in": "r²SCAN+rVV10", "starting_structure": "a calculated one from the Alexandria database"}, "ground_state": {"method": "r²SCAN+rVV10", "program": "dft", "energy_above_hull_meV_per_atom": 75, "magnetic_order": "none"}, "notes_on_the_results": {"notes": ["At Sn, a coarser mesh of k-points changes the quadrupole splitting by 0.01 mm/s.", "By Löwdin's projections, Sn's valence shell holds 1.35 s and 3.16 p electrons, of which the p orbital along the axis of Vzz holds 1.03 electrons, and the two across it 1.06 each on average. These counts move charge from anions to cations, so they compare only between sites with like neighbours, and to about 0.03 electron. In our tests an imbalance of under 0.2 electron followed the gradient poorly. In a few test crystals an s electron was worth about +3.6 mm/s of shift, and a p electron −0.4."]}, "run_times": {"this_property": ["r²SCAN+rVV10 single point with electric field gradients, 2 runs (8 atoms): 20 s (864 k-points) and 51 s (1,760 k-points) on 16 vCPUs (Intel Xeon).", "r²SCAN+rVV10 single point (8 atoms, 384 k-points): 9 s on 16 vCPUs (AMD EPYC).", "Together these used 21 vCPU-minutes."]}}